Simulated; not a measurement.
{"formula": "Cs3Ca2PaS6", "space_group": "C2/m", "property": "spin–orbit splittings at the band edges", "method": {"name": "r²SCAN with spin–orbit coupling", "program": "dft", "known_error": "In our tests on 11 semiconductors with no atom heavier than tellurium, r²SCAN's split-off energies were typically 5% under the measured ones (in Carrier and Wei, arXiv:cond-mat/0403409), while its gaps are usually too narrow, and its spin splittings have had only one test against measurement (Sakano et al., arXiv:1205.3005)."}, "notes": ["The bands, and so the gap, were made self-consistent with spin–orbit coupling, with no atom moved.", "The crystal has an inversion, which with time reversal keeps every level twofold, so no band's spins are split.", "Coordinates of k are in the reciprocal axes of the conventional cell.", "The remaining notes are on the crystal's structure and ground state.", "Few compounds of Pa have been made, so a missing competing phase is likelier than usual.", "The gap in r²SCAN+rVV10 is typically 20 to 30% too narrow, by our tests.", "With spin–orbit coupling a gap in r²SCAN+rVV10 is usually too narrow, so it needn't be nearer the real one than the gap without."], "values": {"r²SCAN_gap_without_the_coupling_eV": 2.43, "r²SCAN_gap_with_the_coupling_eV": 2.3, "valence_top_at": "near k = (0.17, 1, 0.33)", "conduction_bottom_at": "zone-boundary point k = (0, 1, 0.5)", "valence_spin_splitting_meV": 0, "valence_spin_splitting_coefficient_α_eV_Å": 0, "conduction_spin_splitting_meV": 0, "conduction_spin_splitting_coefficient_α_eV_Å": 0}, "structure": {"cell": {"a": 7.141, "b": 12.356, "c": 8.337, "beta": 106.45}, "sites": [["Cs", "2a", 0, 0, 0], ["Cs", "4g", 0, 0.3259, 0], ["Ca", "4h", 0, 0.166, 0.5], ["Pa", "2d", 0, 0.5, 0.5], ["S", "4i", 0.2506, 0, 0.6866], ["S", "8j", 0.2172, 0.3438, 0.6828]], "relaxed_in": "r²SCAN+rVV10", "starting_structure": "a calculated one from the Alexandria database"}, "ground_state": {"method": "r²SCAN+rVV10", "program": "dft", "energy_above_hull_meV_per_atom": 0, "magnetic_order": "none"}, "notes_on_the_results": {"notes": ["Without the coupling, neither edge is a threefold level that lies clear of the other bands, so no split-off energy is given."]}, "run_times": {"this_property": ["r²SCAN single point, 2 runs (12 atoms): 11 s (24 k-points) and 18 s (108 k-points) on 4 vCPUs.", "r²SCAN single point with band energies (12 atoms, 24 k-points, bands at 77 k-points): 26 s on 16 vCPUs (Intel Xeon).", "r²SCAN single point with band energies (12 atoms, 24 k-points, bands at 37 k-points): 23 s on 4 vCPUs (Intel Xeon).", "r²SCAN+SOC single point with band energies (12 atoms, 24 k-points, with a search for the band edges over many further k-points): 19 s on 16 vCPUs (AMD EPYC).", "Together these used 15 vCPU-minutes."]}}